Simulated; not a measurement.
{"formula": "Mg2CdTeSe2", "space_group": "Cmc2_1", "property": "barrier to an atom's migration", "of": {"atom": "Se", "mechanism": "interstitial", "path": "the easiest"}, "method": {"name": "r²SCAN+rVV10 in a supercell, on paths from nudged elastic bands in the learned potential PET-MAD", "program": "The DFT code, with UPET 0.3.1 and ASE 3.30 for the paths", "known_error": "For insulators' own interstitials we have compared only four barriers with measurements, and plain r²SCAN was 0.2 to 0.4 eV too low for F in three fluorites, and 0.06 for Ag in AgBr."}, "notes": ["The barrier is the least energy, above the lowest form of one isolated interstitial, at which the hops that were found join into an endless path. The energy to make the interstitial, its binding to other defects, and zero-point motion are left out.", "The supercell has 48 atoms and repeats every 10.3 Å, with the crystal's lattice held. The supercell is neutral, but its interstitial may pass charge to the crystal's bands, and a real one may be charged.", "The potential's own figures, the hops' lengths, the neighbours at the saddle and the size corrections come from structures that the learned potential PET-MAD relaxed and DFT didn't. The potential was trained on r²SCAN.", "Each energy has its own size correction, for the strain between the defect and its periodic copies, which the potential finds in a cell of 288 atoms.", "For such a defect a potential can be much farther from DFT than for a simple ion in a salt.", "The search follows a limited number of forms and hops, and can miss a lower path.", "Fixed settings of the search for hops, unless a run says otherwise: BFGS relaxes the defect's forms to 0.015 eV/Å or for 150 steps, whichever comes first. Each hop is first relaxed halfway along, in up to 5 of the roomiest ways past the atoms in between. Only hops that may bear on a barrier, and a few more, get a band, by one of those ways. Another way gets one only if its middle lies below that band's top, so a lower way can be missed. A band starts with 5 to 9 images between its ends, and has springs of 1 eV/Å² and the improved tangent. FIRE moves it to 0.3 eV/Å or for 25 steps, and then, with its top image climbing and looser limits for the others, to 0.04 eV/Å or for 80 steps. A band that passes a resting place is split there. A top image that hasn't settled is then moved on its own, by BFGS. A hop is given up if its ends relax to other places, if over 0.12 eV/Å is left on its top image, or if an atom jumps over 2.2 Å between images. In a larger cell BFGS relaxes each form and saddle to 0.01 eV/Å or for 110 steps, with a saddle kept from moving along its unstable mode, or along its band if none is found. It counts as lost there if its fastest atom's distance to one of its 4 nearest neighbours changes by over 0.3 Å. Any band still running 120 minutes into the search is stopped, and so is any relaxation at 180 minutes.", "Fixed settings of the denser bands in PET-MAD: up to 12 hops that still have no saddle, and may decide the easiest path or the barrier that was asked for, get such bands from two starts, and keep the lower. Those have 7 to 35 images between their ends, whatever number the run has set, and springs of 5 eV/Å². FIRE moves them whole for up to 250 steps, and only then do their top images climb, by BFGS. They are given up 220 minutes into the search, and in this potential the search's other two limits on time are 180 minutes longer than usual.", "Fixed settings of DFT's correction of a hop: it takes up to 10 quasi-Newton steps, which start from the potential's force constants and move no atom over 0.2 Å. They end once the next is predicted to change the energy by under 0.02 eV, or 0.06 after the last that is allowed, and that change is added. A saddle whose first forces reach 0.15 eV/Å (rms) is also tested by a step off it, if any step is left.", "The values leave out spin–orbit coupling.", "The remaining notes are on the crystal's structure and ground state.", "The gap in r²SCAN+rVV10 is typically 20 to 30% too narrow, by our tests.", "With spin–orbit coupling a gap in r²SCAN+rVV10 is usually too narrow, so it needn't be nearer the real one than the gap without."], "structure": {"cell": {"a": 13.077, "b": 7.498, "c": 7.064}, "sites": [["Mg", "8b", 0.1778, 0.156, 0], ["Cd", "4a", 0, 0.3163, 0.4743], ["Te", "4a", 0, 0.3206, 0.8734], ["Se", "8b", 0.1733, 0.1613, 0.3641]], "relaxed_in": "r²SCAN+rVV10", "starting_structure": "a calculated one from the Alexandria database"}, "values": {"barrier_eV": 0.47, "path_crosses_the_crystal": "in the ab plane", "hops_calculated_in_DFT": [{"between": "form E and form H", "length_Å": 0.95, "direction": "along ⟨110⟩", "saddle_above_the_lowest_form_eV": 0.39}, {"between": "form B and form E", "atoms_move_by_Å": [1.75, 1.27], "saddle_above_the_lowest_form_eV": 0.43}, {"between": "form C and form B", "length_Å": 1.94, "direction": "in the ab plane", "saddle_above_the_lowest_form_eV": 0.45}, {"between": "form C and form H", "atoms_move_by_Å": [1.31, 1.03], "saddle_above_the_lowest_form_eV": 0.47}], "energy_above_the_lowest_form_eV": {"form A": 0.0, "form D": 0.02, "form C": 0.07, "form B": 0.09, "form E": 0.11}, "neighbours_of_the_atom_that_moves_farthest": {"at_the_limiting_saddle": "2 Mg at 2.58 Å and 1 Cd at 2.59 Å", "nearest_other_atom_there": "Se at 2.73 Å", "nearest_Mg_there_had_they_not_moved": "2.58 to 2.63 Å"}, "size_correction_in_the_barrier_eV": 0.01, "by_the_learned_potential_alone": {"barrier_eV": 0.51, "energies_along_the_limiting_hop_without_size_correction_eV": [0.04, 0.06, 0.06, 0.09, 0.35, 0.5, 0.18], "limiting_hop_bows_by_Å": 0.0}}, "ground_state": {"method": "r²SCAN+rVV10", "program": "dft", "energy_above_hull_meV_per_atom": 57, "magnetic_order": "none"}, "notes_on_the_results": {"notes": ["As the potential relaxes it, without DFT, the interstitial can rest in several forms. Form A is at (0.50, 0.33, 0.27), with 1 Te at 2.62 Å, 1 Cd at 2.65 Å and 2 Mg at 2.69 Å (1 atom of Te has moved 1.4 Å). Form B, which is 0.02 eV higher, is a pair of Se atoms 2.44 Å apart, in place of one on a site of Se. Form C, which is 0.01 eV higher, is a pair of Se atoms 2.44 Å apart, in place of one on a site of Se. Form D, which is 0.06 eV higher, is at (0.00, 0.20, 0.04), with 2 Mg at 2.51 to 2.56 Å and 1 Te at 2.54 Å (1 atom of Te has moved 1.1 Å). Form E, which is 0.09 eV higher, is at (0.09, 0.54, 0.34), with 1 Te at 2.58 Å, 1 Cd at 2.60 Å and 1 Mg at 2.69 Å (1 atom of Te has moved 1.2 Å). Form F, which is 0.18 eV higher, is a pair of Se atoms 2.45 Å apart, in place of one on a site of Se. Form G, which is 0.15 eV higher, is a pair of Se atoms 2.44 Å apart, in place of one on a site of Se. Form H, which is 0.19 eV higher, is at (0.35, 0.11, 0.34), with 2 Mg at 2.47 to 2.87 Å and 1 Te at 2.59 Å.", "For the lowest interstitial, the limiting saddle, the other forms and the other saddles, DFT's energy is that of a structure which the potential relaxed and DFT didn't, since DFT's forces on it were already small. The path that was followed crosses the crystal along b. With other hops, which only the potential followed here and puts no higher than the limiting one, a path crosses the crystal in the ab plane. The search sought no hop to a further resting place, which the potential alone puts 0.19 eV above the lowest form in the cell of 48 atoms. That is below the potential's own top for the 0.47 eV hop, so a path by way of it might be lower.", "The interstitial and the saddle were both started with a spin, and ended with none.", "On the potential's interstitial and saddle, r²SCAN+rVV10 found forces of 0.04 eV/Å (rms), for which the change from relaxing, under 0.02 eV, was only estimated.", "Of 40 candidate hops, the potential has a finished band for 32. The search dropped 8 of the 40 beforehand, for lying over about 5 eV halfway or for sliding to another resting place. With no correction for the cell's size, it has the limiting hop's top at 0.50 eV. The lowest hops that this calculation left to the potential are one from form A to form G, in which 2 atoms move together, by 2.37 and 1.14 Å, with its top at 0.31 eV; one from form B to form F, of 1.91 Å along a, at 0.48 eV; one from form A to form E, of 2.53 Å, at 0.50 eV.", "Joining hops into one network in all three directions takes 0.51 eV, by a calculation that rests partly on structures which only the potential relaxed.", "In the supercell the potential has 0.50 eV for the saddle that limits its own easiest path, and on the same structures, with no atom moved, a second potential, PET-OMat, has 0.45 eV."]}, "run_times": {"this_property": ["The learned potential PET-MAD, relaxations and nudged elastic bands for an interstitial's hops, then single points of the smaller cell in PET-OMat (49 atoms, at least 32 paths, minima and saddles relaxed again with 289 atoms): 86 min on 16 vCPUs (AMD EPYC).", "The learned potential PET-MAD, finite-difference Hessian to precondition DFT's steps, 9 runs (49 atoms): 20 to 23 s each on 4 vCPUs (Intel Xeon), summing to 3.2 min.", "r²SCAN+rVV10 single point, 9 runs (49 atoms, 1 k-point, spin-polarised): 24 to 38 s each on 16 vCPUs (Intel Xeon), summing to 4.6 min.", "Together these used 24 vCPU-hours."]}}